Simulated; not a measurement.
{"formula": "InNb2S4", "space_group": "Imm2", "property": "electric field gradients and quadrupole couplings", "method": {"name": "r²SCAN", "program": "dft", "known_error": "In our tests on 74 crystals, 83 quadrupole couplings of various elements lay typically 10% from the measured ones, and within 25% four times in five, though small ones can be far off."}, "notes": ["The gradients are for atoms at rest. Vzz is the tensor's principal value of largest size. A coupling is the size of eQVzz/h, for the isotope's tabulated quadrupole moment Q (Stone, IAEA, INDC(NDS)-0833, 2021). A site's number counts its element's sites in the structure's order.", "Spin–orbit coupling is left out, which can move the gradients at and beside In. In our tests it moved some heavy elements' by next to nothing, and Bi's in Bi₂Se₃ by over half."], "caution": "Some of these results are doubtful; see the notes after them.", "structure": {"cell": {"a": 3.37, "b": 15.849, "c": 5.825}, "sites": [["In", "2a", 0, 0, 0], ["Nb", "4d", 0, 0.2507, 0.0295], ["S", "4d", 0, 0.1521, 0.6967], ["S", "4d", 0, 0.3472, 0.6956]], "relaxed_in": "r²SCAN", "starting_structure": "a calculated one, made by putting other elements into a structure from the Materials Project or the Crystallography Open Database and relaxing it with the learned potential PET-OMat"}, "values": {"sites": {"In": {"Vzz_1e21_V_per_m2": 2.63, "asymmetry": 0.76, "Vzz_axis": "along c", "isotope": "115In", "quadrupole_coupling_size_MHz": 49.1, "highest_NQR_line_MHz": 7.78}, "Nb": {"Vzz_1e21_V_per_m2": -4.24, "asymmetry": 0.01, "isotope": "93Nb", "quadrupole_coupling_size_MHz": 32.8, "highest_NQR_line_MHz": 5.47}, "S1": {"Vzz_1e21_V_per_m2": -1.89, "asymmetry": 0.72, "isotope": "33S", "quadrupole_coupling_size_MHz": 3.17, "highest_NQR_line_MHz": 1.71}, "S2": {"Vzz_1e21_V_per_m2": -1.56, "asymmetry": 0.2, "isotope": "33S", "quadrupole_coupling_size_MHz": 2.61, "highest_NQR_line_MHz": 1.31}}}, "ground_state": {"method": "r²SCAN", "program": "dft", "energy_above_hull_meV_per_atom": 19, "magnetic_order": "none"}, "notes_on_the_results": {"notes": ["By Löwdin's projections, In's p orbital along the axis of Vzz holds 0.29 electrons, and the two across it 0.39 each on average. These counts move charge from anions to cations, so they compare only between sites with like neighbours, and to about 0.03 electron. In our tests an imbalance of under 0.2 electron followed the gradient poorly.", "At Nb, S1 and S2, a coarser mesh of k-points may change the gradient by up to a quarter, or by 0.04 × 10²¹ V/m² where it is small."]}, "run_times": {"this_property": ["r²SCAN single point with electric field gradients, 2 runs (7 atoms): 15 s (1,280 k-points) and 25 s (3,072 k-points) on 16 vCPUs (AMD EPYC).", "r²SCAN single point (7 atoms, 768 k-points): 41 s on 4 vCPUs (AMD EPYC).", "Together these used 13 vCPU-minutes."]}}